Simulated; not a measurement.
{"material": "amorphous Y₀.₉Nb₀.₁O₀.₉₇N₀.₄₂ on GaN", "family": "amorphous insulators on GaN and silicon carbide", "design": {"channel": "GaN", "host": "Y", "guest": "Nb", "share": 0.1, "nitrogen": 0.3}, "what": "one cell of amorphous Y₀.₉Nb₀.₁O₀.₉₇N₀.₄₂", "formula": "Nb4Y37N17O40", "method": "Quenched from the melt with the learned potential PET-MAD, which also gave the vibrations, and relaxed with its cell in r²SCAN (our DFT code). The gap with vibrations is from one snapshot, so its difference from the gap at rest is noisy. A gap is at Γ. It passes over one filled level for every 20 anions, and up to as many empty ones that are spread over fewer than ten atoms. The optical permittivity is from r²SCAN in VASP.", "check_against_measurements": {"summary": "Barriers for holes were compared with 18 photoemission values from three groups, mostly of simple oxides on GaN. A change of insulator within one group's values was 0.63 eV off, against 1.03 eV for predicting no change, but among the metal oxides alone it was hardly better than predicting no change. Barriers for electrons failed the same check (1.6 eV off, no better than no change), and oxynitrides, the interface's own dipole and the other properties are unchecked.", "properties": {"barrier for holes": {"bar": "missed, with an error in a change of 0.63 eV, where 0.5 was allowed and predicting no change gives 1.03", "least_change_taken_as_resolved": "0.65 eV"}}, "failed": {"barrier for electrons": "an error in a change of 1.63 eV, against a bar of 0.50 and 1.60 for predicting no change"}}, "known_limit": "Against 12 measured cases on GaN and SiC, ten of this method's conduction edges were within about 0.8 eV, as often high as low. MgO's was about 3 eV too low, and that of an oxide of Al and Ti 1.5 eV too high. So a change in the barrier for electrons between insulators was no better than predicting none.", "caveats": ["By our own rule, a cell is partly crystallised if its cations' strongest Bragg peak is over half a perfect crystal's. Glassy ones have 0.15 to 0.4 of it, and some lie between.", "The hybrid's gaps of these glasses can miss those of real films by about 2 eV either way. Silica's is 9.9 eV against a measured 8.9 (Afanas'ev and Stesmans, 2000), and MgO's barriers on GaN are 2.3 eV for holes and 0.1 for electrons, against a measured 1.2 and 2.8 (Supardan and colleagues, 2019)."], "quench_ps": 14.1, "partly_crystallised": false, "density_g_cm3": 4.769, "optical_permittivity_zz": 4.477, "gap_ev": {"r2scan": 2.892, "hse06": 3.67, "dielectric_dependent_pbe0": 4.198, "dielectric_dependent_pbe0_with_vibrations": 3.969}, "cations": {"Nb": {"anions_around": 4.75, "median_bond_angstrom": 1.973}, "Y": {"anions_around": 5.541, "median_bond_angstrom": 2.289}}, "largest_force_left_ev_angstrom": 0.065, "structure_from_learned_potential": {"lattice_angstrom": [[11.641, 0.0, 0.0], [0.0, 11.641, 0.0], [0.0, 0.0, 11.641]], "sites_fractional": [["Nb", 0.784, 0.6653, 0.4662], ["Y", 0.4989, 0.4822, 0.3691], ["Nb", 0.6754, 0.4592, 0.9218], ["Y", 0.3278, 0.0711, 0.7157], ["Y", 0.5751, 0.7058, 0.0163], ["O", 0.4983, 0.9065, 0.4081], ["N", 0.5261, 0.521, 0.9122], ["Y", 0.8551, 0.2183, 0.5294], ["O", 0.8915, 0.6746, 0.5942], ["O", 0.2185, 0.1595, 0.266], ["N", 0.205, 0.0572, 0.9221], ["N", 0.4661, 0.4121, 0.5574], ["O", 0.0805, 0.3378, 0.7222], ["Y", 0.3442, 0.9272, 0.0162], ["O", 0.8574, 0.2936, 0.227], ["O", 0.9327, 0.0223, 0.904], ["O", 0.1635, 0.7908, 0.8487], ["O", 0.4442, 0.8057, 0.91], ["Y", 0.3239, 0.7288, 0.7847], ["N", 0.1582, 0.3076, 0.9947], ["Y", 0.5541, 0.1237, 0.0371], ["O", 0.6591, 0.3663, 0.76], ["Nb", 0.1231, 0.854, 0.2713], ["N", 0.1924, 0.8678, 0.1266], ["Y", 0.0987, 0.0078, 0.5057], ["O", 0.315, 0.1453, 0.5285], ["Y", 0.0524, 0.7317, 0.6943], ["Y", 0.5571, 0.9352, 0.7974], ["N", 0.6541, 0.3072, 0.9933], ["O", 0.7676, 0.0677, 0.409], ["O", 0.6123, 0.3791, 0.2486], ["O", 0.6755, 0.2803, 0.4745], ["N", 0.0034, 0.967, 0.3026], ["Y", 0.6708, 0.4316, 0.586], ["N", 0.7962, 0.5566, 0.8501], ["Y", 0.9179, 0.4351, 0.7489], ["Y", 0.3049, 0.5468, 0.5556], ["Y", 0.5732, 0.7648, 0.3011], ["O", 0.9221, 0.5185, 0.1026], ["O", 0.1243, 0.6805, 0.2941], ["Y", 0.753, 0.7084, 0.7411], ["O", 0.9128, 0.7865, 0.8161], ["O", 0.907, 0.3048, 0.8954], ["Y", 0.3664, 0.0467, 0.3053], ["Y", 0.0554, 0.5135, 0.3478], ["Y", 0.504, 0.41, 0.0949], ["Y", 0.8146, 0.9318, 0.2782], ["Y", 0.7786, 0.9233, 0.01], ["O", 0.5109, 0.1574, 0.3463], ["N", 0.0341, 0.187, 0.4641], ["Y", 0.2539, 0.3212, 0.1821], ["O", 0.5373, 0.0785, 0.6406], ["O", 0.6789, 0.8065, 0.8941], ["N", 0.2312, 0.9096, 0.3856], ["O", 0.0407, 0.5641, 0.8261], ["O", 0.1633, 0.4499, 0.4853], ["Y", 0.926, 0.648, 0.9638], ["Y", 0.0413, 0.1682, 0.818], ["Y", 0.0717, 0.9063, 0.9659], ["N", 0.3169, 0.266, 0.7936], ["O", 0.6736, 0.6221, 0.5851], ["O", 0.704, 0.8893, 0.6715], ["O", 0.2288, 0.7165, 0.6086], ["O", 0.4545, 0.7312, 0.1553], ["Y", 0.1704, 0.2718, 0.566], ["Y", 0.6887, 0.2042, 0.288], ["Y", 0.8737, 0.9602, 0.7266], ["Y", 0.0303, 0.1728, 0.2848], ["O", 0.6577, 0.5917, 0.3544], ["N", 0.7423, 0.811, 0.415], ["O", 0.9292, 0.8174, 0.0589], ["O", 0.08, 0.3673, 0.2351], ["N", 0.4024, 0.6552, 0.4077], ["N", 0.3991, 0.2498, 0.0619], ["O", 0.7266, 0.0579, 0.1553], ["O", 0.6886, 0.8152, 0.1531], ["N", 0.8688, 0.1484, 0.7008], ["Y", 0.1834, 0.4388, 0.8396], ["Y", 0.3118, 0.6506, 0.2373], ["Nb", 0.2853, 0.2041, 0.945], ["Y", 0.77, 0.4866, 0.2261], ["N", 0.318, 0.5363, 0.7495], ["O", 0.4392, 0.0562, 0.8938], ["O", 0.3945, 0.8839, 0.6829], ["O", 0.0066, 0.8958, 0.6156], ["N", 0.3681, 0.4702, 0.2234], ["O", 0.4471, 0.0057, 0.1425], ["Y", 0.4903, 0.217, 0.5192], ["Y", 0.6418, 0.9691, 0.5134], ["O", 0.8808, 0.5748, 0.3629], ["Y", 0.4519, 0.4049, 0.7632], ["Y", 0.7495, 0.2087, 0.8398], ["Y", 0.9683, 0.3477, 0.0729], ["Y", 0.3537, 0.8199, 0.5012], ["O", 0.854, 0.4034, 0.58], ["O", 0.6745, 0.5478, 0.078], ["O", 0.1448, 0.098, 0.6726], ["O", 0.6759, 0.0479, 0.9011]]}, "structure_after_r2scan": {"lattice_angstrom": [[11.98, 0.356, 0.188], [0.356, 11.556, -0.01], [0.188, -0.01, 11.429]], "sites_fractional": [["Nb", 0.7818, 0.6676, 0.4574], ["Y", 0.5101, 0.4886, 0.3812], ["Nb", 0.678, 0.4511, 0.9202], ["Y", 0.3369, 0.0793, 0.7016], ["Y", 0.5635, 0.6987, 0.0042], ["O", 0.4954, 0.9013, 0.4098], ["N", 0.5322, 0.5139, 0.9034], ["Y", 0.8575, 0.2202, 0.5225], ["O", 0.8881, 0.6824, 0.5817], ["O", 0.2318, 0.1692, 0.2662], ["N", 0.1946, 0.066, 0.935], ["N", 0.4743, 0.4218, 0.574], ["O", 0.0766, 0.3285, 0.7162], ["Y", 0.3396, 0.9349, 0.0276], ["O", 0.8709, 0.2831, 0.2248], ["O", 0.9234, 0.0273, 0.903], ["O", 0.1327, 0.7863, 0.8559], ["O", 0.4246, 0.8042, 0.914], ["Y", 0.3021, 0.7391, 0.7932], ["N", 0.1685, 0.3279, 0.9995], ["Y", 0.5433, 0.1234, 0.03], ["O", 0.712, 0.3553, 0.7691], ["Nb", 0.1362, 0.8545, 0.2773], ["N", 0.1949, 0.8559, 0.1246], ["Y", 0.0885, 0.0029, 0.5096], ["O", 0.3332, 0.1639, 0.5143], ["Y", 0.0416, 0.7285, 0.6959], ["Y", 0.5496, 0.9365, 0.7878], ["N", 0.6557, 0.2977, 0.9996], ["O", 0.7828, 0.0657, 0.4026], ["O", 0.6181, 0.3726, 0.2544], ["O", 0.6795, 0.2859, 0.4787], ["N", 0.0145, 0.9687, 0.3004], ["Y", 0.6751, 0.4322, 0.5998], ["N", 0.7895, 0.5588, 0.8546], ["Y", 0.9084, 0.4202, 0.7488], ["Y", 0.3, 0.5511, 0.5609], ["Y", 0.5755, 0.768, 0.2868], ["O", 0.9114, 0.5177, 0.096], ["O", 0.1297, 0.6821, 0.3093], ["Y", 0.7478, 0.7093, 0.7346], ["O", 0.8885, 0.79, 0.8215], ["O", 0.9263, 0.2954, 0.906], ["Y", 0.3767, 0.0559, 0.325], ["Y", 0.0527, 0.5205, 0.3621], ["Y", 0.5105, 0.4094, 0.1026], ["Y", 0.8381, 0.9235, 0.2627], ["Y", 0.7638, 0.9067, 0.9994], ["O", 0.5421, 0.1322, 0.3612], ["N", 0.0371, 0.1877, 0.4606], ["Y", 0.2597, 0.3333, 0.1847], ["O", 0.5282, 0.0788, 0.6378], ["O", 0.6557, 0.8031, 0.8789], ["N", 0.2376, 0.917, 0.3877], ["O", 0.0241, 0.5605, 0.8177], ["O", 0.1638, 0.4567, 0.4969], ["Y", 0.9178, 0.6479, 0.9599], ["Y", 0.0455, 0.1561, 0.8063], ["Y", 0.0629, 0.9119, 0.9831], ["N", 0.3092, 0.2691, 0.7891], ["O", 0.6754, 0.6234, 0.5808], ["O", 0.6987, 0.8947, 0.6575], ["O", 0.2208, 0.7258, 0.6137], ["O", 0.4533, 0.7213, 0.1575], ["Y", 0.1702, 0.2692, 0.5538], ["Y", 0.703, 0.1955, 0.2786], ["Y", 0.8571, 0.964, 0.7238], ["Y", 0.0466, 0.1736, 0.2801], ["O", 0.6582, 0.5953, 0.3487], ["N", 0.7419, 0.8131, 0.395], ["O", 0.919, 0.8272, 0.0763], ["O", 0.0838, 0.3769, 0.2433], ["N", 0.3998, 0.653, 0.4168], ["N", 0.3993, 0.26, 0.0527], ["O", 0.7349, 0.0433, 0.1487], ["O", 0.6742, 0.7994, 0.1259], ["N", 0.8775, 0.1505, 0.697], ["Y", 0.1697, 0.4358, 0.8318], ["Y", 0.3161, 0.6482, 0.2469], ["Nb", 0.2832, 0.2088, 0.9446], ["Y", 0.7682, 0.4809, 0.2234], ["N", 0.3037, 0.5429, 0.7608], ["O", 0.43, 0.059, 0.8943], ["O", 0.3868, 0.8863, 0.6871], ["O", 0.9978, 0.8966, 0.623], ["N", 0.3759, 0.4662, 0.2396], ["O", 0.4467, 0.0101, 0.1485], ["Y", 0.503, 0.2265, 0.522], ["Y", 0.6408, 0.9755, 0.4917], ["O", 0.8775, 0.5743, 0.3514], ["Y", 0.4369, 0.4106, 0.7739], ["Y", 0.778, 0.1929, 0.8732], ["Y", 0.9839, 0.3511, 0.077], ["Y", 0.3549, 0.821, 0.5059], ["O", 0.8558, 0.4082, 0.571], ["O", 0.6623, 0.5371, 0.0808], ["O", 0.1605, 0.0922, 0.657], ["O", 0.6708, 0.0424, 0.891]]}, "run_times": ["r²SCAN and HSE06 on the channel's crystal in our DFT code (4 atoms): 11 s on 16 vCPUs (Intel Xeon).", "melt, quench and vibrations of the glass with PET-MAD, 6 runs (98 atoms): 1,819 to 2,368 s each on 4 vCPUs (AMD EPYC).", "r²SCAN relaxation of the glass in our DFT code, 6 runs (98 atoms): 148 to 951 s each on 16 vCPUs (Intel Xeon).", "levels of the glass in our DFT code, once with HSE06 and twice with dielectric-dependent PBE0, 6 runs (98 atoms): 269 to 568 s each on 16 vCPUs (Intel Xeon).", "melt and quench of the insulator on the channel with PET-MAD, 10 runs (276 atoms): 1,050 to 1,590 s each on 16 vCPUs (AMD EPYC).", "r²SCAN relaxation of the stack in our DFT code, 10 runs (366 atoms): 357 to 1,504 s each on 16 vCPUs (AMD EPYC, Intel Xeon)."]}